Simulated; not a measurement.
{"formula": "CsTa3O6(SeO3)2", "space_group": "P-3m1", "property": "relaxed structure and ground state", "method": {"name": "r²SCAN", "program": "VASP 6.6.1", "in_general": "The crystal is relaxed with density functional theory in VASP, a plane-wave PAW code, using r²SCAN, a meta-GGA functional, with spin. DFT starts from a learned potential's guess (PET-MAD or PET-OMat) where that lies near the starting structure, and from the starting structure too where the guess goes far. A few collinear magnetic orders are tried wherever a moment survives, and the relaxation keeps the starting symmetry unless such an order lowers it. All this is at 0 K, for perfectly ordered crystals, without zero-point energy, spin–orbit coupling, a Hubbard U or long-range dispersion forces. VASP gives the energies, forces and stresses, and our own optimiser moves the atoms and the cell, with the stress corrected for the finite cutoff."}, "structure": {"cell": {"a": 5.55, "c": 10.668}, "sites": [["Cs", "1a", 0, 0, 0], ["Ta", "1b", 0, 0, 0.5], ["Ta", "2d", "1/3", "2/3", 0.3012], ["Se", "2d", "1/3", "2/3", 0.7499], ["O", "6i", 0.1658, 0.8342, 0.3917], ["O", "6i", 0.4926, 0.5074, 0.8234]], "relaxed_in": "r²SCAN", "starting_structure": "a measured one from the Crystallography Open Database", "before_relaxation": {"space_group": "P-3m1", "cell": {"a": 5.515, "c": 10.571}, "sites": [["Cs", "1a", 0, 0, 0], ["Ta", "1b", 0, 0, 0.5], ["Ta", "2d", "1/3", "2/3", 0.3004], ["Se", "2d", "1/3", "2/3", 0.7527], ["O", "6i", 0.166, 0.834, 0.3913], ["O", "6i", 0.4934, 0.5066, 0.8253]]}}, "values": {"volume_Å3_per_atom": 15.81, "density_g_per_cm3": 5.99, "formation_energy_eV_per_atom": -2.327, "cohesive_energy_eV_per_atom": 5.83, "band_gap_eV": 3.14, "least_direct_gap_eV": 3.14, "magnetic_order": "none"}, "measured": ["Measured at an unlisted temperature: a = 5.515 Å and c = 10.571 Å (Cao et al., Inorganic Chemistry, 2015; COD 4343180). The relaxed volume is 2.2% larger. In the measured cell, the relaxed fractional coordinates put every atom within 0.03 Å of its measured place."], "notes_on_the_results": {"notes": ["Relaxed CsTa₃O₆(SeO₃)₂: space group P-3m1, 18 atoms in the primitive cell, 15.81 Å³ per atom, 5.99 g/cm³", "Neighbours: Cs has 12 O at 3.35 Å. Ta1 has 6 O at 1.97 Å [TaO₆ octahedron]. Ta2 has 6 O (3 at 1.88 and 3 at 2.14 Å) [TaO₆ octahedron, uneven bonds, angles 85 to 96°]. Se has 3 O at 1.72 Å [SeO₃ trigonal pyramid]. O1 has 2 Ta at 1.88 and 1.97 Å (175° apart). O2 has 1 Se at 1.72 Å, 1 Ta at 2.14 Å (Se–O–Ta 114°) and 2 Cs at 3.35 Å. The shortest Ta–Ta distance is 3.84 Å.", "Formation energy: −2.327 eV per atom, from bcc Cs (space group Im-3m), bcc Ta (space group Im-3m), trigonal Se (space group P3_121) and O₂ molecules.", "Magnetism: no moments survive from a start with parallel spins.", "Band gap (r²SCAN): 3.14 eV, direct, at Γ."]}, "run_times": {"this_calculation": ["VASP, r²SCAN single point, 2 runs (18 atoms): 4.4 min (36 k-points, spin-polarised, light settings) and 5.0 min (81 k-points) on 4 vCPUs (AMD EPYC).", "The learned potential PET-OMat, finite-difference Hessian to precondition DFT's relaxation (18 atoms): 11 s on 4 vCPUs (Intel Xeon).", "VASP, r²SCAN relaxation (18 atoms, 36 k-points, 3 steps): 2.4 min on 16 vCPUs (Intel Xeon).", "VASP, r²SCAN single point with band energies (18 atoms, 48 k-points, bands at 54 k-points): 3.7 min on 16 vCPUs (AMD EPYC).", "Together these used 2.2 vCPU-hours."]}}